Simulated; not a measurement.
{"formula": "Ca2Zn6Ge3", "space_group": "P-62m", "property": "Bader charges", "method": {"name": "r²SCAN, with Bader's analysis of the density", "program": "our DFT code", "known_error": "In our tests on over 100 crystals, our DFT code's and VASP's mean charges of an element differed by 0.01 e in the median, and by about 0.3 e at most, in perchlorates, where our DFT code's match a calculation with all the electrons."}, "notes": ["Sites are numbered by element in the order of the structure's list, and are given only where an element's atoms differ by 0.05 e or more.", "A Bader charge is not an oxidation state: in a salt it's usually smaller, and in an alloy it also counts how the atoms share the space.", "Our own script averages the atoms' charges, and gives any maximum of the density on a bond between two like atoms of a non-metal or metalloid to those atoms.", "Electrons between the atoms, as in an electride, count as an atom's unless the density has a maximum there."], "structure": {"cell": {"a": 7.558, "c": 4.143}, "sites": [["Ca", "2c", "1/3", "2/3", 0], ["Zn", "3f", 0.1894, 0, 0], ["Zn", "3g", 0.7041, 0, 0.5], ["Ge", "3g", 0.3701, 0, 0.5]], "relaxed_in": "r²SCAN", "starting_structure": "a calculated one, made by putting other elements into a structure from the Materials Project or the Crystallography Open Database and relaxing it with the learned potential PET-OMat"}, "values": {"mean_charges_e": {"Ca": 1.4, "Zn": 0.03, "Ge": -0.99}, "charges_of_unlike_sites_e": {"Zn1": -0.06, "Zn2": 0.11}, "mean_basin_volumes_Å3": {"Ca": 14.2, "Zn": 16.9, "Ge": 25.1}}, "ground_state": {"method": "r²SCAN", "program": "our DFT code", "energy_above_hull_meV_per_atom": 0, "magnetic_order": "none"}, "run_times": {"this_property": ["Our DFT code, r²SCAN single point with Bader charges (11 atoms, 588 k-points): 41 s on 4 vCPUs (AMD EPYC)."]}}